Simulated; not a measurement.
{"formula": "Ti2RhIrAs2", "space_group": "Pm", "property": "point defect", "of": {"defect": "P on As's site", "site": ["As", "1b", 0.6247, 0.5, 0.375]}, "method": {"name": "DD-RSH-CAM supercell at one k-point, with the atoms held where r²SCAN left them after a search in PBEsol, and corrected for its size", "program": "VASP 6.6.1, with our DFT code for the band gap and the permittivities, and pydefect 0.10.1 for the correction"}, "notes": ["An electron that might trap itself beside it wasn't sought. Only the nearest neighbours are listed, so longer bonds may be left out.", "The remaining notes are on the crystal's structure and ground state.", "The gap in r²SCAN is typically 20 to 30% too narrow, by our tests."], "structure": {"cell": {"a": 7.2, "b": 4.158, "c": 13.784, "beta": 100.03}, "sites": [["Ti", "1a", 0, 0, 0], ["Ti", "1a", 0.2481, 0, 0.7498], ["Ti", "1a", 0.4985, 0, 0.5006], ["Ti", "1a", 0.7496, 0, 0.2486], ["Ti", "1b", 0.0017, 0.5, 0.5008], ["Ti", "1b", 0.2491, 0.5, 0.2484], ["Ti", "1b", 0.4999, 0.5, 0.0008], ["Ti", "1b", 0.7517, 0.5, 0.751], ["Rh", "1a", 0.187, 0, 0.5628], ["Rh", "1a", 0.6875, 0, 0.0615], ["Rh", "1a", 0.9373, 0, 0.8132], ["Rh", "1b", 0.1865, 0.5, 0.0616], ["Ir", "1a", 0.4375, 0, 0.3124], ["Ir", "1b", 0.4377, 0.5, 0.813], ["Ir", "1b", 0.688, 0.5, 0.5627], ["Ir", "1b", 0.9373, 0.5, 0.3127], ["As", "1a", 0.1251, 0, 0.3755], ["As", "1a", 0.3745, 0, 0.1239], ["As", "1a", 0.6256, 0, 0.8752], ["As", "1a", 0.8759, 0, 0.6259], ["As", "1b", 0.1239, 0.5, 0.875], ["As", "1b", 0.374, 0.5, 0.625], ["As", "1b", 0.6247, 0.5, 0.375], ["As", "1b", 0.8744, 0.5, 0.1241]], "relaxed_in": "r²SCAN", "starting_structure": "a calculated one from the Open Quantum Materials Database"}, "values": {"host_band_gap_eV": 1.56, "stable_charges": [0], "transition_levels": []}, "ground_state": {"method": "r²SCAN", "program": "our DFT code", "energy_above_hull_meV_per_atom": 0, "magnetic_order": "none"}, "notes_on_the_results": {"notes": ["Charges from +2 to −2 were calculated, in a supercell of 96 atoms whose images lie 11.0 Å apart. There, at one mean-value k-point, away from Γ, VASP relaxed 15 defect structures with PBEsol, and then, with r²SCAN, the best at each charge that the defect held. A relaxation stops, often at its first step in the second functional, once it is predicted to gain under 4 meV more in the first or 8 meV in the second, and that gain is counted. One that runs out of steps may have up to 50 meV left. The size correction (after Kumagai and Oba) uses a static permittivity of 24. Of three sites it is on the one that is lowest at a charge of 0, by 0.05 and 0.07 eV in PBEsol. Its other charges were started only there, and on another site its levels may differ. Of the eight sites that As has, only three were calculated.", "VASP then ran DD-RSH-CAM on one of the defect's structures and on the perfect cell, with the atoms held. Those are the states that were stable in r²SCAN or might become so, and the hybrid hasn't tested any other charge. The valence-band top is the perfect cell's highest level, moved by r²SCAN's step from its k-point to the true top, and the gap of 1.6 eV is DD-RSH-CAM's by our DFT code. These values leave out spin–orbit coupling, which narrows the ground state's gap by 0.10 eV. DD-RSH-CAM's share of exact exchange falls from 100% at short range to 6% at long range, which is the inverse of the crystal's electronic permittivity, and is half way between at 0.3 Å. Where a band edge is made of d levels whose shell isn't full, DD-RSH-CAM's gap can be far too wide: by 1 to 3 eV in the monoxides from MnO to NiO (Liu et al., 2020, J. Phys.: Condens. Matter 32, 015502). In our tests it is 0.7 eV too wide in TiO₂, whose shell is empty, and in LiCoO₂, whose cobalt has no moment, it is 6.5 eV where HSE06 gives 4.2.", "The defect is neutral at every Fermi level, with no level found in the gap. No positive state was found to be stable in the gap. No negative state was found to be stable in the gap.", "Counting from the valence-band top, the study from r²SCAN's energies, in HSE06's gap of 1.7 eV, has no level in the gap.", "At a charge of 0, it has 4 Ir at 2.49 Å and 6 Ti at 2.93 Å, where As had 4 Ir at 2.55 Å and 6 Ti at 2.95 Å."], "on_the_method": {"known_error": "This sort of defect wasn't checked systematically, but donors' levels deeper than 0.1 eV were 0.4 eV from measured ones on average, and anion vacancies' 0.2 eV."}}, "run_times": {"this_property": ["Our DFT code, r²SCAN DFPT permittivity and Born charges with their ground state (24 atoms, 70 k-points, further k-points of its own for the field's response): 2.3 min on 16 vCPUs (AMD EPYC).", "Our DFT code, RPA@r²SCAN dielectric matrix at one q-point with its ground state (24 atoms, 2 k-points, 1,695 empty bands, 150 eV screening cutoff): 70 s on 16 vCPUs (AMD EPYC).", "Our DFT code, DD-RSH-CAM single point (24 atoms, 40 k-points): 7.7 min on 32 vCPUs (Intel Xeon).", "Our DFT code, DD-RSH-CAM's screened stand-in single point with band energies (24 atoms, 40 k-points, bands at 4 k-points): 9.5 min on 32 vCPUs (Intel Xeon).", "Our DFT code, r²SCAN single point (24 atoms, 30 k-points): 29 s on 4 vCPUs (AMD EPYC).", "Our DFT code, HSE06 single point with band energies (24 atoms, 40 k-points, bands at 4 k-points): 4.5 min on 32 vCPUs (AMD EPYC).", "Our DFT code, r²SCAN single point with band energies (24 atoms, 48 k-points, bands at 4 k-points): 16 s on 16 vCPUs (AMD EPYC).", "Our DFT code, r²SCAN DFPT Γ-point phonons, permittivity and Born charges with their ground state (24 atoms, 70 k-points, further k-points of its own for the field's response): 5.5 min on 16 vCPUs (AMD EPYC).", "pydefect, finite-size charge corrections, 11 runs: 2 to 4 s each on 4 vCPUs (Intel Xeon), summing to 33 s.", "Its runs, timed or not, include those on the perfect crystal, and the semilocal search for the defect's structures."]}}